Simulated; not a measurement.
{"formula": "Tl4Mn3InF12", "space_group": "Im-3m", "property": "relaxed structure and formation energy", "method": {"name": "r²SCAN+U (U = 1.7 eV on Mn)", "program": "our DFT code", "known_error": "On oxides and halides with a U in our tests, it missed measured formation enthalpies by 0.03 eV per atom and volumes by 1% on average. Its competing phases and elements may have used any of our builds. Put on one zero, their energies agreed within 0.13 meV per atom in nine of ten, but about one magnetic run in fifty ended in another state."}, "notes": ["A learned potential took the relaxation's first steps, and DFT finished it. No distortion of lower symmetry was looked for, except any that an order of spins or orbitals brings, so the crystal may be unstable against one.", "The values with spin–orbit coupling rest on a further run, with no atom moved and the spins started along c. All the others leave it out. In our tests on six compounds, our DFT code and VASP differed by 0.01 eV per atom on average in the coupling's effect on the formation energy.", "The hull is built from a list of measured and predicted phases of these elements, in the same method. Most of those were relaxed by a learned potential and then loosely by DFT, which in a few left the potential's cell as it was.", "The energies of the metals with a U, and of O₂, F₂ and Cl₂, each have a shift that is fitted to measured formation enthalpies.", "In our tests on fluorides of Cr and Co, the method favoured the metal's higher valence by about 0.2 eV per metal atom, which bears on the energy above the hull.", "A label such as F1 counts that element's sites, in the structure's order.", "The formation energy is relative to hcp Tl, Mn's fitted energy, tetragonal In and F₂'s fitted energy.", "Our list of phases has no other structure of this formula, so none was compared.", "In our tests on five chlorides and bromides, the gap in r²SCAN with a U was up to 1.5 eV too narrow. We have tested no fluoride, whose gap may be several eV too narrow.", "r²SCAN+U can choose the wrong magnetic order, or give one to a crystal that really has none."], "caution": "Some of these results are doubtful; see the notes after them.", "structure": {"cell": {"a": 8.607}, "sites": [["Tl", "8c", 0.25, 0.25, 0.25], ["Mn", "6b", 0, 0.5, 0.5], ["In", "2a", 0, 0, 0], ["F", "12d", 0.25, 0, 0.5], ["F", "12e", 0.2598, 0, 0]], "relaxed_in": "r²SCAN+U (U = 1.7 eV on Mn)", "before_relaxation": {"source": "a calculated one from the Alexandria database", "space_group": "Im-3m", "cell": {"a": 8.759}, "sites": [["Tl", "8c", 0.25, 0.25, 0.25], ["Mn", "6b", 0, 0.5, 0.5], ["In", "2a", 0, 0, 0], ["F", "12d", 0.25, 0, 0.5], ["F", "12e", 0.261, 0, 0]]}}, "values": {"formation_energy_eV_per_atom": -2.456, "energy_above_hull_meV_per_atom": 61, "band_gap_eV": 0.44, "density_g_per_cm3": 6.9, "volume_Å3_per_atom": 15.94, "magnetic_order": "antiferromagnetic", "kind_of_order_is_decided_in_this_method": true, "net_moment_μB_per_formula_unit": 0.0, "formation_energy_with_spin_orbit_eV_per_atom": -2.417, "band_gap_with_spin_orbit_eV": 0.39, "dimensions_of_bonding": 3, "is_polar": false, "nearest_neighbours_Å": {"Mn–F": 2.07, "In–F": 2.24, "Tl–F": 3.04}, "neighbours": {"Tl": "12 F at 3.04 Å [TlF₁₂ cuboctahedron]", "Mn": "6 F (2 at 2.07 and 4 at 2.15 Å) [MnF₆ octahedron]", "In": "6 F at 2.24 Å [InF₆ octahedron]", "F1": "2 Mn at 2.15 Å (180° apart) and 4 Tl at 3.04 Å", "F2": "1 Mn at 2.07 Å, 1 In at 2.24 Å (Mn–F–In 180°) and 4 Tl at 3.04 Å"}, "shortest_distances_of_other_pairs_Å": {"Tl–Mn": 3.73, "Tl–In": 3.73}, "lowest_mixture_of_other_formulas": [{"formula": "TlMnF3", "space_group": "Pm-3m", "share_of_atoms": 0.75, "formation_energy_eV_per_atom": -2.581, "structure_is_from": "the Materials Project"}, {"formula": "TlInF3", "space_group": "I4/mmm", "share_of_atoms": 0.25, "formation_energy_eV_per_atom": -2.329, "structure_is_by_analogy": true}], "energy_above_that_mixture_meV_per_atom": 61}, "notes_on_the_results": {"notes": ["Through its 12 F, Tl shares faces with 6 Tl, 6 Mn and 2 In, and corners with 12 Tl. Through its 6 F, Mn shares faces with 8 Tl, and corners with 4 Mn (Mn–F–Mn 180°) and 2 In. Through its 6 F, In shares faces with 8 Tl, and corners with 6 Mn.", "Occupations of the d shells' natural orbitals, out of 1 for each spin, with U = 1.7 eV on Mn: Mn, majority 1.00 × 3, 0.99, 0.98 and minority 0.08, 0.07, 0.02 × 3.", "The electrons with a U may settle in several states, and this is the lowest that a search found in this cell.", "Whether the band gap is direct is left open, since the calculated cell, of 40 atoms, is nearly 8 copies of a smaller one, whose bands it folds together.", "Spin–orbit coupling changes the gap by at most a third, and on average narrows the direct gaps by under a third of the least one, so the bands are taken not to be inverted by it. Its band edges weren't searched for again with spin–orbit coupling, so its gap with that may be too wide."]}, "run_times": {"relaxation_and_ground_state": ["The learned potential PET-OMat, first guess at the structure, which DFT may not use (20 atoms): 13 s on 4 vCPUs (Intel Xeon).", "Our DFT code, r²SCAN+U single point, 6 runs (spin-polarised): from 19 s (20 atoms, 3×3×3 k-mesh) to 32 s (40 atoms, 3×3×3 k-mesh, light settings) on 4 vCPUs (Intel Xeon), summing to 2.5 min.", "Our DFT code, r²SCAN+U single point, 3 runs (spin-polarised): from 10 s (20 atoms, 6×6×6 k-mesh) to 13 s (40 atoms, 32 k-points, light settings) on 16 vCPUs, summing to 34 s.", "Our DFT code, r²SCAN+U search for the lowest filling of the orbitals, 2 runs (spin-polarised, light settings): 24 s (40 atoms, 4 k-points) and 65 s (20 atoms, 2×2×2 k-mesh) on 4 vCPUs (Intel Xeon).", "Our DFT code, r²SCAN+U relaxation, 4 runs (spin-polarised): from 6 s (20 atoms, 5×5×5 k-mesh, 2 steps) to 22 s (20 atoms, 108 k-points, 2 steps) on 16 vCPUs (Intel Xeon), summing to 65 s.", "Our DFT code, r²SCAN+U single point with band energies, 3 runs (40 atoms, spin-polarised): from 14 s (54 k-points, bands at 2 k-points) to 33 s (54 k-points, bands at 19 k-points) on 16 vCPUs (Intel Xeon), summing to 76 s.", "Our DFT code, r²SCAN+U+SOC single point with band energies (40 atoms, 3×3×3 k-mesh, bands at 8 k-points): 88 s on 16 vCPUs (Intel Xeon).", "Together these used 87 vCPU-minutes."]}}